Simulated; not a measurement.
{"formula": "Y3Al", "space_group": "Immm", "property": "relaxed structure and formation energy", "method": {"name": "r²SCAN", "program": "dft", "known_error": "On alloys and other crystals with few anions or none in our tests, it missed measured formation enthalpies by 0.05 eV per atom and volumes by 1.5% on average. Its competing phases and elements may have used any of our builds. Put on one zero, their energies agreed within 0.13 meV per atom in nine of ten, but about one magnetic run in fifty ended in another state."}, "notes": ["A learned potential took the relaxation's first steps, and DFT finished it. No distortion of lower symmetry was looked for, except any that an order of spins or orbitals brings, so the crystal may be unstable against one.", "The hull is built from a list of measured and predicted phases of these elements, in the same method. Most of those were relaxed by a learned potential and then loosely by DFT, which in a few left the potential's cell as it was.", "In our tests the cohesive energies of 22 transition metals missed by 0.4 eV per atom on average, and a compound carries its elements' errors in proportion.", "The states at the Fermi level are averaged over about 0.1 eV.", "A label such as Y1 counts that element's sites, in the structure's order.", "The formation energy is relative to hcp Y (ferromagnetic in r²SCAN, unlike the real metal; the moments lower that metal by about 40 meV per Y atom) and fcc Al."], "structure": {"cell": {"a": 3.793, "b": 5.263, "c": 11.372}, "sites": [["Y", "2a", 0, 0, 0], ["Y", "4j", 0.5, 0, 0.2855], ["Al", "2c", 0.5, 0.5, 0]], "relaxed_in": "r²SCAN", "before_relaxation": {"source": "a calculated one from the Alexandria database", "space_group": "Immm", "cell": {"a": 3.758, "b": 5.282, "c": 11.372}, "sites": [["Y", "2a", 0, 0, 0], ["Y", "4j", 0.5, 0, 0.285], ["Al", "2c", 0.5, 0.5, 0]]}}, "values": {"formation_energy_eV_per_atom": -0.218, "energy_above_hull_meV_per_atom": 34, "cohesive_energy_eV_per_atom": 4.21, "band_gap_eV": 0.0, "states_at_fermi_level_per_eV_per_atom": 0.84, "unenhanced_sommerfeld_coefficient_mJ_per_K2_per_mol_of_atoms": 1.97, "density_g_per_cm3": 4.3, "volume_Å3_per_atom": 28.38, "magnetic_order": "none", "dimensions_of_bonding": 3, "is_polar": false, "nearest_neighbours_Å": {"Y–Al": 3.09}, "neighbours": {"Y1": "4 Al at 3.24 Å and 10 Y (4 at 3.59, 4 at 3.76 and 2 at 3.79 Å)", "Y2": "2 Al at 3.09 Å and 10 Y at 3.34 to 3.79 Å", "Al": "8 Y (4 at 3.09 and 4 at 3.24 Å) [cube]"}, "shortest_distances_of_other_pairs_Å": {"Al–Al": 3.79}, "lowest_mixture_of_other_formulas": [{"formula": "Y2Al", "space_group": "Pnma", "share_of_atoms": 0.75, "formation_energy_eV_per_atom": -0.336, "structure_is_from": "the Materials Project"}, {"formula": "Y", "share_of_atoms": 0.25}], "energy_above_that_mixture_meV_per_atom": 34}, "notes_on_the_results": {"notes": ["Another structure of this formula, one built by analogy with a form of Dy₃Al, in space group P6_3/mmc, lies 9 meV per atom above the crystal.", "The relaxed crystal is itself among the listed phases, one from Alexandria.", "No lower state came from starting with parallel or opposed spins."]}, "run_times": {"relaxation_and_ground_state": ["The learned potential PET-MAD, first guess at the structure, which DFT may not use (4 atoms): 12 s on 4 vCPUs (AMD EPYC).", "r²SCAN single point, 10 runs: from 6 s (4 atoms, 400 k-points, light settings) to 14 s (8 atoms, 160 k-points, spin-polarised, light settings) on 4 vCPUs, summing to 99 s.", "r²SCAN single point (8 atoms, 200 k-points, spin-polarised, light settings): 7 s on 16 vCPUs (AMD EPYC).", "r²SCAN relaxation (4 atoms, 320 k-points, 5 steps): 10 s on 4 vCPUs (Intel Xeon).", "r²SCAN relaxation (4 atoms, 2,000 k-points, 5 steps): 9 s on 16 vCPUs (AMD EPYC).", "r²SCAN single point with band energies (4 atoms, 432 k-points, bands at 327 k-points): 12 s on 4 vCPUs (Intel Xeon).", "Together these used 13 vCPU-minutes."]}}